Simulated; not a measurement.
{"formula": "AgCuPO4", "space_group": "Pbca", "property": "magnetic ground state among collinear orders", "method": {"name": "r²SCAN", "program": "dft", "known_error": "On insulators without a U in our tests, it told rightly whether a magnet has a net moment or is an antiferromagnet in 124 of 135, missed measured ordered moments by 0.4 μB on average, and gave an order to 9 of 22 that really have none. Its competing phases and elements may have used any of our builds. Put on one zero, their energies agreed within 0.13 meV per atom in nine of ten, but about one magnetic run in fifty ended in another state."}, "notes": ["The moments are spins alone, and a site's is that within a sphere whose radius is about 0.4 of its atom's shortest bond.", "A label such as O1 counts that element's sites, in the structure's order.", "r²SCAN binds monovalent Cu in oxides too weakly against divalent Cu and the metal, by about 0.1 eV for each Cu atom in our test against measurement. So it makes Cu₂O unstable against CuO and Cu, though the real one is stable."], "caution": "Some of these results are doubtful; see the notes after them.", "structure": {"cell": {"a": 5.631, "b": 7.568, "c": 15.859}, "sites": [["Ag", "8c", 0.1356, 0.1744, 0.2166], ["Cu", "8c", 0.1139, 0.6815, 0.5234], ["P", "8c", 0.0964, 0.5196, 0.8893], ["O", "8c", 0.0431, 0.6563, 0.1126], ["O", "8c", 0.0518, 0.1639, 0.5639], ["O", "8c", 0.139, 0.5797, 0.7988], ["O", "8c", 0.1658, 0.5035, 0.4377]], "relaxed_in": "r²SCAN", "starting_structure": "a measured one from the Crystallography Open Database"}, "values": {"magnetic_order": "antiferromagnetic", "kind_of_order_is_decided_in_this_method": true, "net_moment_μB_per_formula_unit": 0.0, "site_moments_μB": {"Cu": [0.69, -0.69], "O1": [0.05, -0.05], "O4": [0.04, -0.04]}, "list_of_orders": [{"order": "the ground state's order (spins opposed in all of the Cu–Cu pairs at 3.09 Å, all at 3.12 Å and none at 7.72 Å)", "energy_meV_per_magnetic_atom": -7.5}, {"order": "spins opposed in all of the Cu–Cu pairs at 3.09 Å, all at 3.12 Å and all at 7.72 Å", "energy_meV_per_magnetic_atom": -7.4}, {"order": "spins opposed in half of the Cu–Cu pairs at 3.09 Å, all at 3.12 Å and half at 7.72 Å", "energy_meV_per_magnetic_atom": -5.6}, {"order": "spins opposed in 3/4 of the Cu–Cu pairs at 3.09 Å, 3/4 at 3.12 Å and 1/4 at 7.72 Å", "energy_meV_per_magnetic_atom": -5.5}, {"order": "parallel spins", "energy_meV_per_magnetic_atom": 0}]}, "ground_state": {"method": "r²SCAN", "program": "dft", "energy_above_hull_meV_per_atom": 6}, "notes_on_the_results": {"notes": ["By their coarse meshes of k-points, the list's energies can be several meV off.", "Spins are opposed in all of the Cu–Cu pairs at 3.09 Å and in all at 3.12 Å. The spins form alternating (010) layers, 1.0 to 2.7 Å apart.", "This is the lowest state found from 29 collinear starts. The list's distances and energies, per Cu, are from rougher runs with fewer k-points, on the structure relaxed from parallel spins. With the full k-points, and relaxed only where that promised a gain, this state lies 7.5 meV per Cu below parallel spins. Relaxing this order promised next to no gain, so its structure is the one to which the parallel start relaxed. The list leaves out further states, from −5.5 up.", "Without a U, the gap in r²SCAN of a compound with moments on an open d shell can be several times too narrow."]}}